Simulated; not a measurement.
{"formula": "YZnSn2", "space_group": "P4/nmm", "property": "electron–phonon coupling and superconductivity", "method": {"name": "Harmonic phonons and their coupling to the electrons by linear response in PBEsol, with spin–orbit coupling, and then the isotropic Eliashberg equations, with an assumed μ* of 0.13, the conventional value (arXiv:cond-mat/9604124), which we take at the phonons' root mean square energy", "program": "dft", "known_error": "In our tests on 11 heavy superconductors it gave 0.4 to 3.4 times the measured transition temperatures, and typically 0.8 times."}, "notes": ["The mesh of phonons stands for a supercell 12 Å wide. The electrons' smearing of 0.4 eV, with which the phonons were calculated, can hide a weak charge-density wave. For the sums over the Fermi surface, the phonons and their coupling were interpolated onto a much denser mesh.", "Our own script gets the gap at 0 K, which is Δ and not 2Δ, from the isotropic transition by Mitrović's fit, the coherence length from that gap, and the penetration depth from λ and the plasma energy, as means over directions for a crystal without defects.", "It's in PBEsol since we don't run r²SCAN's linear response with spin–orbit coupling.", "The remaining notes are on the crystal's structure and ground state.", "r²SCAN puts grey tin, the reference for Sn, about 0.1 eV per atom too far below white tin, the metal (against the real difference in Mehl et al., arXiv:2010.07168). So a metal's formation energy can be about 0.1 eV too high for each Sn atom, as our fit to measured intermetallics also finds, with a wide scatter. That changes its energy above the hull only where elemental Sn is a competing phase."], "caution": "Some of these results are doubtful; see the notes after them.", "values": {"electron_phonon_coupling_lambda": 0.67, "lambda_by_the_element_that_moves": {"Y": 0.1, "Zn": 0.17, "Sn": 0.4}, "three_lowest_branches_share_of_lambda_percent": 51, "most_strongly_coupled_share_of_the_zone_that_gives_half_of_lambda_percent": 40, "superconducting_temperature_K": 1.3, "superconducting_temperature_at_other_mu_star_K": {"0.10": 1.8, "0.16": 0.84}, "superconducting_temperature_anisotropic_K": 1.3, "superconducting_temperature_by_mcmillans_formula_K": 1.6, "superconducting_temperature_by_allen_and_dynes_formula_K": 1.7, "superconducting_gap_meV": 0.2, "gap_spread_percent": 45, "london_penetration_depth_nm": 52, "coherence_length_nm": 460, "sommerfeld_coefficient_with_phonon_enhancement_mJ_per_K2_per_mol_of_formula_units": 6.3, "states_of_both_spins_at_fermi_level_per_eV_per_atom": 0.4, "plasma_energy_eV": 4.9, "root_mean_square_fermi_speed_1e6_m_per_s": 0.72, "coupling_weighted_logarithmic_mean_phonon_energy_meV": 6.0, "coupling_weighted_root_mean_square_phonon_energy_meV": 11, "lambda_times_mean_square_phonon_energy_meV2": 84, "phonon_energy_below_which_half_of_lambda_lies_meV": 7.2, "highest_phonon_energy_meV": 24}, "structure": {"origin_choice": 2, "cell": {"a": 4.334, "c": 9.9}, "sites": [["Y", "2c", 0.25, 0.25, 0.2497], ["Zn", "2a", 0.75, 0.25, 0], ["Sn", "2b", 0.75, 0.25, 0.5], ["Sn", "2c", 0.25, 0.25, 0.8224]], "relaxed_in": "r²SCAN", "starting_structure": "a calculated one from the Materials Project"}, "ground_state": {"method": "r²SCAN", "program": "dft", "energy_above_hull_meV_per_atom": 32, "magnetic_order": "none"}, "notes_on_the_results": {"notes": ["A separate calculation in r²SCAN, without spin–orbit coupling, found an imaginary harmonic phonon, of 1.3i meV. That instability is slight enough to be an error of the meshes or the functional, but it makes these values less sure.", "The values aren't for the structure given, but for the one to which it relaxes again in PBEsol without spin–orbit coupling, where its volume is 3.6% smaller.", "The anisotropic transition temperature is from equations that let the gap vary over the Fermi surface, and follow the density of states away from the Fermi level. At a quarter of that temperature, the middle 90% of the states at the Fermi level have gaps of 0.16 to 0.25 meV, a spread of 45% of their mean.", "With an eighth of the points on the mesh for the Fermi surface, λ comes out 1% lower, and the transition within 0.1 K. The full mesh's density of states is within 3% of the converged one. The phonons' own mesh wasn't refined. At q = (0, 0, 0.5), q = (0.5, 0, 0.5) and q = (0.5, 0.5, 0.5) in the reciprocal axes of the cell that is given, where a distortion would double the primitive cell, the phonons are merely interpolated, so an instability there could be missed."]}, "run_times": {"this_property": ["PBEsol single point, 2 runs (8 atoms): 5 s (64 k-points) and 13 s (486 k-points) on 4 vCPUs (AMD EPYC).", "PBEsol relaxation (8 atoms, 196 k-points, 6 steps): 11 s on 4 vCPUs (AMD EPYC).", "PBEsol+SOC DFPT electron–phonon coupling with its ground state, Boltzmann resistivity and Eliashberg equations (8 atoms, 216 k-points, 8-point q-mesh, 4,096-point fine k- and q-mesh): 77 min on 60 vCPUs (Intel Xeon).", "Together these used 77 vCPU-hours."]}}